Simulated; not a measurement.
{"formula": "Ca2GeSiN4", "space_group": "I-4", "property": "point defect", "of": {"defect": "Ca vacancy", "site": ["Ca", "2c", 0, 0.5, 0.25]}, "method": {"name": "DD-RSH-CAM supercell at one k-point, with the atoms held where r²SCAN left them after a search in PBEsol, and corrected for its size", "program": "VASP 6.6.1, with our DFT code for the band gap and the permittivities, and pydefect 0.10.1 for the correction"}, "notes": ["At a charge of 0 or above, the vacancy's holes can bond the anions around it in many ways. So further starting structures brought those anions together, or moved one towards the empty site. The most promising new structures, if any, were also relaxed in r²SCAN, and count where it finds them clearly lower. A still lower one isn't ruled out.", "Only the nearest neighbours are listed, so longer bonds may be left out.", "The remaining notes are on the crystal's structure and ground state.", "The gap in r²SCAN is typically 20 to 30% too narrow, by our tests."], "caution": "Some of these results are doubtful; see the notes after them.", "structure": {"cell": {"a": 5.327, "c": 7.068}, "sites": [["Ca", "2a", 0, 0, 0], ["Ca", "2c", 0, 0.5, 0.25], ["Ge", "2b", 0, 0, 0.5], ["Si", "2d", 0, 0.5, 0.75], ["N", "8g", 0.1591, 0.2599, 0.6295]], "relaxed_in": "r²SCAN", "starting_structure": "a calculated one from the Open Quantum Materials Database"}, "values": {"host_band_gap_eV": 5.55, "stable_charges": null, "transition_levels": [{"charges": "+4/-1", "above_valence_band_eV": null, "below_conduction_band_eV": null}, {"charges": "-1/-2", "above_valence_band_eV": 1.33, "below_conduction_band_eV": 4.23}]}, "ground_state": {"method": "r²SCAN", "program": "our DFT code", "energy_above_hull_meV_per_atom": 16, "magnetic_order": "none"}, "notes_on_the_results": {"notes": ["Charges from +4 to −2 were calculated, in a supercell of 64 atoms whose images lie 10.3 Å apart. There, at one mean-value k-point, away from Γ, VASP relaxed 32 defect structures with PBEsol, and then, with r²SCAN, the best at each charge that the defect held. A relaxation stops, often at its first step in the second functional, once it is predicted to gain under 4 meV more in the first or 8 meV in the second, and that gain is counted. One that runs out of steps may have up to 50 meV left. The size correction (after Kumagai and Oba) uses a static permittivity of 11 to 21 by axis. Of two sites it is on the one that is lowest at a charge of −2, by 0.08 eV in PBEsol. Its other charges were started only there, and on another site its levels may differ.", "VASP then ran DD-RSH-CAM on seven of the defect's structures and on the perfect cell, with the atoms held. Those are the states that were stable in r²SCAN or might become so, and the hybrid hasn't tested any other charge. The valence-band top is the perfect cell's highest level, moved by r²SCAN's step from its k-point to the true top, and the gap of 5.6 eV is DD-RSH-CAM's by our DFT code. DD-RSH-CAM's share of exact exchange falls from 100% at short range to 20% at long range, which is the inverse of the crystal's electronic permittivity, and is half way between at 0.3 Å.", "As the Fermi level rises through the gap, the defect's charge seems to go from +4 to −1, then −2. (+4/−1) isn't settled: at a charge of +3, no state was found that holds its electron, but with a calculated band mass of 0.37 free-electron masses that would be bound too tightly for a hydrogen-like model. Whatever that state's energy, the charges +4 and +2 cross 1.16 eV above the valence-band top and 4.40 eV below the conduction-band bottom. The charge of +4 may not be stable at all, since the state at a charge of 0 may lie lower. The charge of −1 may not be stable at all, since the state at a charge of +3 may lie lower. (−1/−2) lies 1.33 eV above the valence-band top and 4.23 eV below the conduction-band bottom.", "Counting from the valence-band top, the study from r²SCAN's energies, in HSE06's gap of 5.0 eV, has (+4/−1) unsettled at 0.63 eV; (−1/−2) at 1.05 eV. That puts (−1/−2) 3.96 eV below HSE06's conduction-band bottom. That study's energy at a charge of −1 isn't plain r²SCAN's, whose self-interaction tends to spread a carrier. The trapped hole's energy is taken from its orbital, as calculated in the same structure without that carrier. Not all of that study's levels are settled.", "At a charge of −2, its 4 nearest N (at first 2.44 Å away) move about 0.1 Å outwards. At a charge of −1, with one unpaired electron and 58% of the atoms' spin on one N, its 4 nearest N (at first 2.44 Å away) move by 0.1 to 0.4 Å outwards. At a charge of +4, one N atom nearby moves 2.4 Å, into the empty site, and then has 1 N at 1.13 Å.", "At a charge of +4, DD-RSH-CAM leaves a force of 2.9 eV/Å, net of any in the perfect cell, on an atom, so that state might gain up to some tenths of an eV by relaxing. With self-interaction taken out, the study in r²SCAN traps a hole 1.05 eV from the valence-band top, at a charge of −1. Methods can differ by half an eV or more on such a carrier, even on one structure.", "These further numbers aren't settled. By DD-RSH-CAM's own states, at +4, +2, +1, 0, −1 and −2, (0/−1) lies 0.14 eV inside the valence band, and (+4/−1) lies 1.10 eV above the valence-band top.", "The remaining notes are on the crystal's structure and ground state.", "The crystal lies 16 meV per atom above another structure of this formula, one from our own calculations in space group Pc."], "on_the_method": {"known_error": "This sort of defect wasn't checked systematically, but donors' levels deeper than 0.1 eV were 0.4 eV from measured ones on average, and anion vacancies' 0.2 eV."}}, "run_times": {"this_property": ["Our DFT code, r²SCAN DFPT permittivity and Born charges with their ground state (8 atoms, 108 k-points, further k-points of its own for the field's response): 11 s on 4 vCPUs (AMD EPYC).", "Our DFT code, RPA@r²SCAN dielectric matrix at one q-point with its ground state (8 atoms, 4 k-points, 900 empty bands, 150 eV screening cutoff): 16 s on 16 vCPUs (AMD EPYC).", "Our DFT code, DD-RSH-CAM single point (8 atoms, 4×4×4 k-mesh): 15 s on 16 vCPUs (AMD EPYC).", "Our DFT code, DD-RSH-CAM's screened stand-in single point with band energies (8 atoms, 4×4×4 k-mesh, bands at 2 k-points): 26 s on 16 vCPUs (AMD EPYC).", "Our DFT code, r²SCAN single point (8 atoms, 108 k-points): 5 s on 4 vCPUs (AMD EPYC).", "Our DFT code, HSE06 single point with band energies (8 atoms, 4×4×4 k-mesh, bands at 2 k-points): 15 s on 16 vCPUs (AMD EPYC).", "Our DFT code, r²SCAN single point with band energies (8 atoms, 6×6×6 k-mesh, bands at 4 k-points): 7 s on 4 vCPUs (AMD EPYC).", "Our DFT code, r²SCAN DFPT Γ-point phonons, permittivity and Born charges with their ground state (8 atoms, 108 k-points, further k-points of its own for the field's response): 13 s on 16 vCPUs (AMD EPYC).", "pydefect, finite-size charge corrections, 45 runs: 2 to 4 s each on 4 vCPUs, summing to 98 s.", "Its runs, timed or not, include those on the perfect crystal, and the semilocal search for the defect's structures."]}}